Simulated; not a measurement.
{"formula": "LiTl2AlCl6", "space_group": "Fm-3m", "property": "effective masses", "method": {"name": "r²SCAN without spin–orbit coupling or phonons, as the bare bands' conductivity masses, averaged over each edge's carriers at 300 K", "program": "The DFT code and BoltzTraP2 26.3.1", "known_error": "Without spin–orbit coupling, masses in compounds of Tl, Pb, Bi, Po or At can be far off, and in our tests on two lead chalcogenides were about four times the measured ones or more."}, "notes": ["The distance to the next band is the least at one k-point, among the states within 0.1 eV of the edge.", "Spin–orbit coupling on its heavy atoms can change the masses markedly.", "The remaining notes are on the crystal's structure and ground state.", "Without spin–orbit coupling, the gap in r²SCAN of a halide of Tl or Pb is typically about 10% too narrow.", "With spin–orbit coupling a gap in r²SCAN is usually too narrow, so it needn't be nearer the real one than the gap without."], "structure": {"cell": {"a": 9.791}, "sites": [["Li", "4a", 0, 0, 0], ["Tl", "8c", 0.25, 0.25, 0.25], ["Al", "4b", 0.5, 0.5, 0.5], ["Cl", "24e", 0.2619, 0, 0]], "relaxed_in": "r²SCAN", "starting_structure": "a calculated one from the Open Quantum Materials Database"}, "values": {"electron_mass_mₑ": 0.44, "electron_density_of_states_mass_mₑ": 0.92, "effective_density_of_conduction_states_at_300_K_per_cm3": 2.2e+19, "conduction_bottom_at": "X", "distance_to_the_next_conduction_band_eV": 0.85, "hole_mass_mₑ": 1.5, "hole_density_of_states_mass_mₑ": 5.7, "effective_density_of_valence_states_at_300_K_per_cm3": 3.5e+20, "valence_top_at": "X", "distance_to_the_next_valence_band_eV": 0.0}, "ground_state": {"method": "r²SCAN", "program": "dft", "energy_above_hull_meV_per_atom": 27, "magnetic_order": "none"}, "run_times": {"this_property": ["r²SCAN single point with band energies, 3 runs (10 atoms, 4×4×4 k-mesh): from 8 s (bands at 16 k-points) to 16 s (bands at 84 k-points) on 4 vCPUs (Intel Xeon), summing to 35 s.", "r²SCAN single point with band energies, 3 runs (10 atoms, 4×4×4 k-mesh): from 8 s to 9 s (both of those: bands at 320 k-points) on 16 vCPUs (Intel Xeon), summing to 26 s.", "BoltzTraP2, band interpolation and Boltzmann transport (10 atoms, 5 bands, 357 irreducible k-points): 7 s on 4 vCPUs (AMD EPYC).", "Together these used 9.7 vCPU-minutes."]}}